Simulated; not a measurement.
{"formula": "Mg2Ag8Ga", "space_group": "C2/m", "property": "relaxed structure and formation energy", "method": {"name": "r²SCAN", "program": "dft", "known_error": "On alloys and other crystals with few anions or none in our tests, it missed measured formation enthalpies by 0.05 eV per atom and volumes by 1.5% on average. Its competing phases and elements may have used any of our builds. Put on one zero, their energies agreed within 0.13 meV per atom in nine of ten, but about one magnetic run in fifty ended in another state."}, "notes": ["A learned potential took the relaxation's first steps, and DFT finished it. No distortion of lower symmetry was looked for, except any that an order of spins or orbitals brings, so the crystal may be unstable against one.", "The hull is built from a list of measured and predicted phases of these elements, in the same method. Most of those were relaxed by a learned potential and then loosely by DFT, which in a few left the potential's cell as it was.", "In our tests the cohesive energies of 22 transition metals missed by 0.4 eV per atom on average, and a compound carries its elements' errors in proportion.", "The states at the Fermi level are averaged over about 0.1 eV.", "A label such as Ag1 counts that element's sites, in the structure's order.", "The formation energy is relative to hcp Mg, fcc Ag and α-Ga.", "Our list of phases has no other structure of this formula, so none was compared."], "values": {"formation_energy_eV_per_atom": -0.078, "energy_above_hull_meV_per_atom": 20, "cohesive_energy_eV_per_atom": 2.73, "band_gap_eV": 0.0, "states_at_fermi_level_per_eV_per_atom": 0.27, "unenhanced_sommerfeld_coefficient_mJ_per_K2_per_mol_of_atoms": 0.63, "density_g_per_cm3": 8.55, "volume_Å3_per_atom": 17.33, "magnetic_order": "none", "dimensions_of_bonding": 3, "is_polar": false, "nearest_neighbours_Å": {"Mg–Ag": 2.82, "Ag–Ga": 2.83, "Ag–Ag": 2.86}, "neighbours": {"Mg": "10 Ag at 2.82 to 2.95 Å and 2 Mg at 3.11 Å [cuboctahedron]", "Ag1": "1 Ga at 2.83 Å, 8 Ag at 2.86 to 3.01 Å and 3 Mg (2 at 2.87 and 1 at 2.95 Å) [cuboctahedron]", "Ag2": "1 Ga at 2.83 Å, 3 Mg (1 at 2.86 and 2 at 2.87 Å) and 8 Ag at 2.89 to 2.97 Å [cuboctahedron]", "Ag3": "7 Ag (1 at 2.88, 2 at 2.90 and 4 at 2.91 Å), 3 Mg (2 at 2.90 and 1 at 2.93 Å) and 2 Ga at 2.92 Å [cuboctahedron]", "Ag4": "1 Mg at 2.82 Å, 9 Ag at 2.86 to 3.01 Å and 2 Ga at 2.92 Å [cuboctahedron]", "Ga": "12 Ag (4 at 2.83 and 8 at 2.92 Å) [cuboctahedron]"}, "lowest_mixture_of_other_formulas": [{"formula": "MgAg3", "space_group": "Cmcm", "share_of_atoms": 0.681, "formation_energy_eV_per_atom": -0.13, "structure_is_by_analogy": true}, {"formula": "Ag7Ga2", "space_group": "P-62m", "share_of_atoms": 0.279, "formation_energy_eV_per_atom": -0.014, "structure_is_by_analogy": true}, {"formula": "Mg2Ga5", "space_group": "I4/mmm", "share_of_atoms": 0.041, "formation_energy_eV_per_atom": -0.137, "structure_is_from": "the Materials Project"}], "energy_above_that_mixture_meV_per_atom": 20}, "structure": {"cell": {"a": 14.63, "b": 4.171, "c": 6.518, "beta": 106.61}, "sites": [["Mg", "4i", 0.2785, 0, 0.3525], ["Ag", "4i", 0.0923, 0, 0.445], ["Ag", "4i", 0.1777, 0, 0.9072], ["Ag", "4i", 0.3607, 0, 0.8183], ["Ag", "4i", 0.4582, 0, 0.273], ["Ga", "2a", 0, 0, 0]], "relaxed_in": "r²SCAN", "before_relaxation": {"source": "a calculated one from the Alexandria database", "space_group": "C2/m", "cell": {"a": 14.422, "b": 4.333, "c": 6.67, "beta": 109.32}, "sites": [["Mg", "4i", 0.2789, 0, 0.3542], ["Ag", "4i", 0.0929, 0, 0.4437], ["Ag", "4i", 0.1774, 0, 0.9074], ["Ag", "4i", 0.3601, 0, 0.8169], ["Ag", "4i", 0.4582, 0, 0.2741], ["Ga", "2a", 0, 0, 0]]}}, "notes_on_the_results": {"notes": ["No lower state came from starting with parallel spins."]}, "run_times": {"relaxation_and_ground_state": ["The learned potential PET-MAD, first guess at the structure, which DFT may not use (11 atoms): 15 s on 4 vCPUs (AMD EPYC).", "r²SCAN single point, 2 runs (11 atoms): 12 s (200 k-points, light settings) and 18 s (60 k-points, spin-polarised) on 4 vCPUs (AMD EPYC).", "r²SCAN single point, 3 runs (11 atoms): from 9 s (200 k-points, spin-polarised, light settings) to 16 s (450 k-points) on 16 vCPUs (AMD EPYC), summing to 35 s.", "r²SCAN relaxation, 2 runs (11 atoms, 5 steps): 14 s (225 k-points) and 24 s (450 k-points) on 16 vCPUs (AMD EPYC).", "r²SCAN single point with band energies (11 atoms, 240 k-points, bands at 366 k-points): 17 s on 16 vCPUs (AMD EPYC).", "Together these used 27 vCPU-minutes."]}}